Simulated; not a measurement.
{"material": "Ag(001) on YF₃(111) (β-YF₃ structure)", "family": "metal films on oxides and halides", "design": {"metal": "Ag(001)", "substrate": "YF3(111)"}, "interface": "Ag(001) on YF₃(111) (β-YF₃ structure)", "metal_structure": "fcc", "model": "A clean film on a clean face, at 0 K. It is strained to a common cell with at least six of its atoms to a layer, and never to a smaller one or a multiple of that, even where the two lattices match, so it usually meets the face at many different sites. The work of adhesion is the work to part them, or twice the metal's surface energy if that is less. The contact angle follows from it by the Young–Dupré equation.", "method": "r²SCAN+rVV10 with PAW at 450 eV, in the DFT code. The learned potential PET-MAD searched for the face's reconstruction and the film's placing, and DFT relaxed the lowest that it found, with the ceramic's lower half held and the film's outer layers rigid. There is no dipole correction. Each material's crystal and surface energy, and an insulator's band edges, were calculated once beforehand, and aren't among this design's timed runs.", "check_against_measurements": {"summary": "The work of adhesion was compared with published wetting, mostly read at second hand (Harding 1970, Ogino 1973, Li 1992, Gladkikh 2015, and others). Nearly all is of liquid drops, whose works were divided by 0.78, the median ratio of the liquids' measured tensions to the calculated surface energies. On 46 pairs, changes were 0.73 J/m² off, against 0.84 for predicting none, but changes of substrate alone were no better than predicting none, and Fe, Co and Ni on silica came out about 1 J/m² too low. So the least change is supported only for a change of metal. A single contact angle, fitted to all pairs, does better, at 0.60. Pairs that reacted in the laboratory were left out, though some are allowed here, such as Ti on MgO. The angle was not scored, and the height and the barrier are unchecked. Three pairs that were found later, on Y₂O₃ and BaTiO₃, were missed by 0.4 to 0.6 J/m², and leave those figures nearly as they are. Only 16 of the listed crystals were compared, so the rest are unchecked, as are films of Sb, Bi and compounds.", "properties": {"work of adhesion": {"bar": "missed, with an error in a change of 0.73 J/m² where at most 0.45 was allowed, and 73% of signs right where 80% were needed", "least_change_taken_as_resolved": "0.8 J/m²"}}, "failed": {"a work of adhesion's change between two substrates": "an error in a change of 0.68 J/m², against a bar of 0.45 and 0.60 for predicting no change"}}, "work_of_adhesion_J_per_m2": 0.48, "work_to_part_J_per_m2": 0.48, "work_to_part_before_sides_relax_J_per_m2": 0.53, "work_to_part_by_PET_MAD_J_per_m2": 0.31, "given_back_as_sides_relax_J_per_m2": {"film": 0.01, "ceramic": 0.04}, "contact_angle_degrees": 129, "metal_surface_energy_J_per_m2": 1.29, "ceramic_surface_energy_mean_of_both_faces_J_per_m2": 0.97, "first_layer_above_highest_ceramic_atom_angstrom": 2.08, "first_layer_to_nearest_ceramic_atom": {"Ag–F": {"least_angstrom": 2.53, "mean_angstrom": 2.87, "film_atoms": 14, "film_atoms_near_the_least": 8, "near_means_within_angstrom": 0.35}, "Ag–Y": {"least_angstrom": 3.28, "mean_angstrom": 3.8, "film_atoms": 14, "film_atoms_near_the_least": 5, "near_means_within_angstrom": 0.35}}, "in_the_top_angstrom_of_a_cell_of_the_bare_face": "4 F", "area_angstrom2": 119.0, "film_principal_strains": [0.0619, -0.0357], "angle_as_laid_between_film_shortest_in_plane_bond_and_face_shortest_repeat_degrees": 10.7, "k_mesh": [3, 2, 1], "electron_barrier_with_HSE06_edges_eV": 3.95, "ceramic_HSE06_gap_on_its_mesh_eV": 10.32, "barrier_range_over_the_middle_atoms_eV": 0.61, "barrier_definition": "The bulk's HSE06 conduction edge, lined up on the electrostatic potential at the slab's middle atoms, less the slab's r²SCAN+rVV10 Fermi level. The range is the span of those atoms' line-ups. That span is between single sites of a thin, relaxed slab, and isn't the mean's error. In 173 test designs the innermost atoms alone moved the mean by at most about 0.25 eV.", "bulk_HSE06_and_r2SCAN_edges_seconds_on_16_CPUs": 31, "crystals": ["YF₃ is indexed in Pnma, with a = 6.364 Å, b = 6.838 Å, c = 4.347 Å, as DFT relaxed it. It started from the Crystallography Open Database's entry 4124705, which PET-MAD relaxed first."], "structure_relaxed_by_PET_MAD": {"cell_angstrom": [[-5.256, 7.723, 0.0], [-10.159, -7.723, 0.0], [0.0, 0.0, 28.606]], "elements": ["F", "F", "F", "F", "F", "F", "F", "F", "Y", "Y", "F", "F", "F", "F", "Y", "Y", "Y", "Y", "F", "F", "F", "F", "Y", "Y", "F", "F", "F", "F", "F", "F", "F", "F", "F", "F", "F", "F", "F", "F", "F", "F", "Y", "Y", "F", "F", "F", "F", "Y", "Y", "Y", "Y", "F", "F", "F", "F", "Y", "Y", "F", "F", "F", "F", "F", "F", "F", "F", "F", "F", "F", "F", "F", "F", "F", "F", "Y", "Y", "F", "F", "F", "F", "Y", "Y", "Y", "Y", "F", "F", "F", "F", "Y", "Y", "F", "F", "F", "F", "F", "F", "F", "F", "Ag", "Ag", "Ag", "Ag", "Ag", "Ag", "Ag", "Ag", "Ag", "Ag", "Ag", "Ag", "Ag", "Ag", "Ag", "Ag", "Ag", "Ag", "Ag", "Ag", "Ag", "Ag", "Ag", "Ag", "Ag", "Ag", "Ag", "Ag", "Ag", "Ag", "Ag", "Ag", "Ag", "Ag", "Ag", "Ag", "Ag", "Ag", "Ag", "Ag", "Ag", "Ag", "Ag", "Ag", "Ag", "Ag", "Ag", "Ag", "Ag", "Ag", "Ag", "Ag", "Ag", "Ag", "Ag", "Ag"], "positions_angstrom": [[-11.146, -0.928, 5.5], [-3.438, -0.928, 5.5], [-6.653, 1.328, 5.818], [-9.105, -6.395, 5.818], [-11.129, -4.061, 6.091], [-8.677, 3.662, 6.091], [-13.343, -2.385, 6.112], [-5.636, -2.385, 6.112], [-13.104, -0.273, 6.529], [-5.397, -0.273, 6.529], [-5.092, 3.462, 6.693], [-7.544, -4.262, 6.693], [-3.566, 1.261, 6.56], [-11.274, 1.261, 6.56], [-9.705, -0.399, 7.004], [-1.998, -0.399, 7.004], [-2.931, 3.373, 7.166], [-10.638, 3.373, 7.166], [-1.232, 1.601, 7.388], [-8.939, 1.601, 7.388], [-5.026, 6.955, 7.369], [-7.478, -0.768, 7.369], [-9.539, -4.764, 7.475], [-7.087, 2.959, 7.475], [-9.298, -2.45, 7.773], [-6.847, 5.274, 7.773], [-11.646, -0.984, 8.098], [-3.938, -0.984, 8.098], [-5.696, 1.221, 8.188], [-13.403, 1.221, 8.188], [-11.407, -3.741, 8.595], [-8.955, 3.982, 8.595], [-3.597, 4.926, 8.676], [-6.049, -2.798, 8.676], [-9.341, -0.24, 9.17], [-1.634, -0.24, 9.17], [-3.288, 2.166, 9.217], [-10.995, 2.166, 9.217], [-5.745, 3.548, 9.325], [-8.196, -4.175, 9.325], [-5.464, 5.787, 9.659], [-7.916, -1.936, 9.659], [-10.079, -5.864, 9.786], [-7.628, 1.859, 9.786], [-13.772, -0.612, 9.885], [-6.065, -0.612, 9.885], [-12.077, -2.146, 10.058], [-4.37, -2.146, 10.058], [-5.442, 1.572, 10.374], [-13.151, 1.571, 10.378], [-11.437, 0.036, 10.632], [-3.73, 0.035, 10.63], [-9.877, -2.431, 10.694], [-7.424, 5.292, 10.695], [-1.878, 1.408, 10.773], [-9.588, 1.412, 10.77], [-11.758, -4.121, 11.18], [-9.302, 3.603, 11.176], [-4.045, 4.966, 11.295], [-6.496, -2.757, 11.295], [-8.205, -0.34, 11.323], [-5.75, 7.381, 11.334], [-3.749, 2.239, 11.812], [-11.457, 2.238, 11.821], [-6.106, 3.162, 11.921], [-8.556, -4.559, 11.917], [-11.803, -1.82, 12.327], [-4.091, -1.822, 12.324], [-5.86, 0.398, 12.39], [-13.568, 0.401, 12.4], [-10.686, -5.842, 12.728], [-8.23, 1.883, 12.726], [-10.41, -3.559, 12.993], [-7.962, 4.168, 12.99], [-2.33, 0.176, 13.193], [-10.029, 0.173, 13.207], [-8.541, -2.215, 13.124], [-6.093, 5.507, 13.128], [-4.39, 3.807, 13.308], [-6.85, -3.91, 13.317], [-7.824, -0.178, 13.47], [-5.386, 7.546, 13.492], [-13.926, -1.775, 13.995], [-6.219, -1.782, 13.988], [-12.412, -4.02, 13.868], [-9.954, 3.696, 13.85], [-12.076, -0.289, 13.949], [-4.373, -0.283, 13.946], [-4.17, 1.853, 14.391], [-11.867, 1.866, 14.405], [-6.382, 3.476, 14.479], [-8.854, -4.253, 14.479], [-10.829, -1.992, 14.674], [-3.134, -1.984, 14.683], [-6.378, 0.514, 14.944], [-14.062, 0.527, 14.936], [-7.27, -2.545, 16.96], [-10.175, -3.078, 16.94], [-2.941, 4.019, 16.937], [-2.188, 1.276, 16.915], [-5.069, 0.768, 17.066], [-8.135, 0.174, 17.02], [-10.984, -0.331, 17.08], [-13.886, -0.974, 17.033], [-5.89, 3.537, 16.921], [-8.838, 2.941, 16.974], [-11.738, 2.418, 16.93], [-9.461, -5.831, 16.939], [-6.644, 6.304, 16.926], [-4.354, -2.017, 17.006], [-5.438, -3.67, 18.988], [-8.35, -4.222, 18.962], [-11.252, -4.766, 18.962], [-0.331, 0.204, 18.98], [-3.248, -0.348, 18.997], [-6.201, -0.903, 19.003], [-9.126, -1.48, 19.028], [-12.068, -2.037, 19.005], [-4.021, 2.431, 19.0], [-6.958, 1.877, 18.982], [-9.892, 1.325, 19.03], [-12.837, 0.77, 18.991], [-4.848, 5.141, 18.989], [-7.743, 4.616, 18.977], [-7.271, -2.558, 21.068], [-10.198, -3.109, 21.068], [-2.967, 4.062, 21.068], [-2.191, 1.304, 21.068], [-5.119, 0.752, 21.068], [-8.046, 0.201, 21.068], [-10.974, -0.351, 21.068], [-13.902, -0.903, 21.068], [-5.895, 3.511, 21.068], [-8.822, 2.959, 21.068], [-11.75, 2.407, 21.068], [-9.422, -5.868, 21.068], [-6.671, 6.269, 21.068], [-4.343, -2.006, 21.068], [-5.419, -3.661, 23.106], [-8.346, -4.213, 23.106], [-11.274, -4.764, 23.106], [-0.339, 0.201, 23.106], [-3.267, -0.351, 23.106], [-6.195, -0.903, 23.106], [-9.122, -1.454, 23.106], [-12.05, -2.006, 23.106], [-4.043, 2.407, 23.106], [-6.971, 1.856, 23.106], [-9.898, 1.304, 23.106], [-12.826, 0.752, 23.106], [-4.819, 5.166, 23.106], [-7.747, 4.614, 23.106]]}, "structure_relaxed_by_DFT": {"cell_angstrom": [[-5.256, 7.723, 0.0], [-10.159, -7.723, 0.0], [0.0, 0.0, 28.606]], "elements": ["F", "F", "F", "F", "F", "F", "F", "F", "Y", "Y", "F", "F", "F", "F", "Y", "Y", "Y", "Y", "F", "F", "F", "F", "Y", "Y", "F", "F", "F", "F", "F", "F", "F", "F", "F", "F", "F", "F", "F", "F", "F", "F", "Y", "Y", "F", "F", "F", "F", "Y", "Y", "Y", "Y", "F", "F", "F", "F", "Y", "Y", "F", "F", "F", "F", "F", "F", "F", "F", "F", "F", "F", "F", "F", "F", "F", "F", "Y", "Y", "F", "F", "F", "F", "Y", "Y", "Y", "Y", "F", "F", "F", "F", "Y", "Y", "F", "F", "F", "F", "F", "F", "F", "F", "Ag", "Ag", "Ag", "Ag", "Ag", "Ag", "Ag", "Ag", "Ag", "Ag", "Ag", "Ag", "Ag", "Ag", "Ag", "Ag", "Ag", "Ag", "Ag", "Ag", "Ag", "Ag", "Ag", "Ag", "Ag", "Ag", "Ag", "Ag", "Ag", "Ag", "Ag", "Ag", "Ag", "Ag", "Ag", "Ag", "Ag", "Ag", "Ag", "Ag", "Ag", "Ag", "Ag", "Ag", "Ag", "Ag", "Ag", "Ag", "Ag", "Ag", "Ag", "Ag", "Ag", "Ag", "Ag", "Ag"], "positions_angstrom": [[-11.146, -0.928, 5.5], [-3.438, -0.928, 5.5], [-6.653, 1.328, 5.818], [-9.105, -6.395, 5.818], [-11.129, -4.061, 6.091], [-8.677, 3.662, 6.091], [-13.343, -2.385, 6.112], [-5.636, -2.385, 6.112], [-13.104, -0.273, 6.529], [-5.397, -0.273, 6.529], [-5.092, 3.462, 6.693], [-7.544, -4.262, 6.693], [-3.566, 1.261, 6.56], [-11.274, 1.261, 6.56], [-9.705, -0.399, 7.004], [-1.998, -0.399, 7.004], [-2.931, 3.373, 7.166], [-10.638, 3.373, 7.166], [-1.232, 1.601, 7.388], [-8.939, 1.601, 7.388], [-5.026, 6.955, 7.369], [-7.478, -0.768, 7.369], [-9.539, -4.764, 7.475], [-7.087, 2.959, 7.475], [-9.298, -2.45, 7.773], [-6.847, 5.274, 7.773], [-11.646, -0.984, 8.098], [-3.938, -0.984, 8.098], [-5.696, 1.221, 8.188], [-13.403, 1.221, 8.188], [-11.407, -3.741, 8.595], [-8.955, 3.982, 8.595], [-3.597, 4.926, 8.676], [-6.049, -2.798, 8.676], [-9.341, -0.24, 9.17], [-1.634, -0.24, 9.17], [-3.288, 2.166, 9.217], [-10.995, 2.166, 9.217], [-5.745, 3.548, 9.325], [-8.196, -4.175, 9.325], [-5.464, 5.787, 9.659], [-7.916, -1.936, 9.659], [-10.079, -5.864, 9.786], [-7.628, 1.859, 9.786], [-13.772, -0.612, 9.885], [-6.065, -0.612, 9.885], [-12.077, -2.146, 10.058], [-4.37, -2.146, 10.058], [-5.45, 1.571, 10.39], [-13.156, 1.57, 10.392], [-11.446, 0.038, 10.599], [-3.74, 0.037, 10.6], [-9.883, -2.42, 10.657], [-7.429, 5.304, 10.656], [-1.888, 1.387, 10.818], [-9.597, 1.39, 10.819], [-11.751, -4.13, 11.152], [-9.294, 3.594, 11.154], [-4.053, 4.954, 11.267], [-6.501, -2.77, 11.264], [-8.183, -0.342, 11.317], [-5.728, 7.379, 11.324], [-3.763, 2.257, 11.781], [-11.471, 2.254, 11.791], [-6.118, 3.166, 11.9], [-8.568, -4.556, 11.89], [-11.82, -1.821, 12.29], [-4.106, -1.824, 12.288], [-5.866, 0.404, 12.373], [-13.568, 0.41, 12.383], [-10.685, -5.846, 12.714], [-8.23, 1.88, 12.718], [-10.416, -3.554, 12.981], [-7.968, 4.172, 12.99], [-2.354, 0.189, 13.058], [-10.061, 0.189, 13.061], [-8.545, -2.212, 13.07], [-6.099, 5.512, 13.082], [-4.407, 3.808, 13.31], [-6.869, -3.912, 13.315], [-7.844, -0.178, 13.494], [-5.401, 7.548, 13.504], [-13.937, -1.774, 13.952], [-6.23, -1.783, 13.944], [-12.421, -4.021, 13.806], [-9.968, 3.697, 13.798], [-12.08, -0.294, 13.952], [-4.378, -0.289, 13.942], [-4.161, 1.847, 14.333], [-11.863, 1.858, 14.357], [-6.381, 3.479, 14.441], [-8.854, -4.251, 14.426], [-10.795, -1.993, 14.59], [-3.107, -1.981, 14.606], [-6.354, 0.52, 14.896], [-14.055, 0.531, 14.893], [-7.273, -2.545, 16.969], [-10.186, -3.074, 16.947], [-2.954, 4.026, 16.953], [-2.174, 1.28, 16.902], [-5.046, 0.756, 17.05], [-8.15, 0.171, 16.994], [-10.983, -0.327, 17.046], [-13.877, -0.966, 17.02], [-5.889, 3.534, 16.931], [-8.844, 2.935, 16.982], [-11.738, 2.418, 16.935], [-9.466, -5.834, 16.942], [-6.634, 6.31, 16.921], [-4.353, -2.014, 16.998], [-5.434, -3.665, 18.968], [-8.351, -4.227, 18.948], [-11.262, -4.765, 18.942], [-0.328, 0.206, 18.965], [-3.244, -0.352, 18.972], [-6.205, -0.895, 18.979], [-9.124, -1.479, 19.004], [-12.06, -2.025, 18.983], [-4.029, 2.423, 18.984], [-6.96, 1.865, 18.953], [-9.897, 1.318, 19.009], [-12.838, 0.767, 18.966], [-4.846, 5.148, 18.969], [-7.739, 4.612, 18.952], [-7.271, -2.558, 21.015], [-10.198, -3.11, 21.015], [-2.967, 4.061, 21.015], [-2.191, 1.303, 21.015], [-5.119, 0.752, 21.015], [-8.046, 0.2, 21.015], [-10.974, -0.352, 21.015], [-13.902, -0.903, 21.015], [-5.895, 3.51, 21.015], [-8.822, 2.958, 21.015], [-11.75, 2.407, 21.015], [-9.422, -5.868, 21.015], [-6.671, 6.268, 21.015], [-4.343, -2.007, 21.015], [-5.419, -3.662, 23.052], [-8.346, -4.213, 23.052], [-11.274, -4.765, 23.052], [-0.339, 0.2, 23.052], [-3.267, -0.352, 23.052], [-6.195, -0.903, 23.052], [-9.122, -1.455, 23.052], [-12.05, -2.007, 23.052], [-4.043, 2.406, 23.052], [-6.971, 1.855, 23.052], [-9.898, 1.303, 23.052], [-12.826, 0.752, 23.052], [-4.819, 5.165, 23.052], [-7.747, 4.613, 23.052]]}, "run_times": ["search of a film's placings with PET-MAD (152 atoms): 53 s on 16 vCPUs (Intel Xeon).", "r²SCAN+rVV10 relaxation of a slab, 5 runs (56 to 152 atoms): 48 to 329 s each on 16 vCPUs (AMD EPYC).", "r²SCAN+rVV10 levels of a slab (152 atoms): 134 s on 16 vCPUs (AMD EPYC)."]}